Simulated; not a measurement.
{"formula": "PbMnPaO6", "space_group": "C2", "property": "relaxed structure and formation energy", "method": {"name": "r²SCAN", "program": "dft", "known_error": "On compounds of Pa to Cm in our tests, with or without rVV10, it missed over 50 measured formation enthalpies by 0.07 to 0.08 eV per atom and 147 volumes by 2.2% on average. Its competing phases and elements may have used any of our builds. Put on one zero, their energies agreed within 0.13 meV per atom in nine of ten, but about one magnetic run in fifty ended in another state."}, "notes": ["A learned potential took the relaxation's first steps, and DFT finished it. No distortion of lower symmetry was looked for, except any that an order of spins or orbitals brings, so the crystal may be unstable against one.", "The values with spin–orbit coupling rest on a further run, with no atom moved and the spins started along c. All the others leave it out. With Pa to Cm we haven't tested the coupling's effect on the formation energy against measurement, and it can differ much between functionals and between programs.", "The hull is built from a list of measured and predicted phases of these elements, in the same method. Most of those were relaxed by a learned potential and then loosely by DFT, which in a few left the potential's cell as it was.", "In our tests the cohesive energies of 22 transition metals missed by 0.4 eV per atom on average, and a compound carries its elements' errors in proportion.", "In our tests the cohesive energies of Th to Cm missed by up to 1 eV per atom.", "Without spin–orbit coupling, which lowers free atoms of Tl, Pb, Bi and Po, the cohesive energy is too high.", "A label such as O1 counts that element's sites, in the structure's order.", "Through its 6 O, Pb shares edges with 3 Mn, and corners with 6 Pa. Through its 6 O, Mn shares edges with 3 Pb, and corners with 6 Pa. Through its 6 O, Pa shares corners with 6 Pb and 6 Mn.", "Our list of phases has no other structure of this formula, so none was compared.", "Few compounds of Pa have been made, so a missing competing phase is likelier than usual.", "Protactinium has no stable isotope, so this crystal is radioactive.", "Its gap is called direct or indirect in the zone of the magnetic cell, which is twice as large as the crystal's primitive cell and folds its bands.", "r²SCAN can choose the wrong magnetic order, or give one to a crystal that really has none."], "caution": "Some of these results are doubtful; see the notes after them.", "values": {"formation_energy_eV_per_atom": -2.324, "energy_above_hull_meV_per_atom": 180, "cohesive_energy_eV_per_atom": 5.6, "band_gap_eV": 1.18, "gap_is_direct": false, "least_direct_gap_eV": 1.23, "density_g_per_cm3": 8.26, "volume_Å3_per_atom": 13.15, "magnetic_order": "antiferromagnetic", "kind_of_order_is_decided_in_this_method": true, "net_moment_μB_per_formula_unit": 0.0, "formation_energy_with_spin_orbit_eV_per_atom": -2.308, "band_gap_with_spin_orbit_eV": 1.17, "dimensions_of_bonding": 3, "is_polar": true, "nearest_neighbours_Å": {"Mn–O": 1.93, "Pa–O": 2.12, "Pb–O": 2.13}, "neighbours": {"Pb": "6 O (2 at 2.13, 2 at 2.16 and 2 at 2.22 Å) [PbO₆ octahedron, angles 79 to 96°]", "Mn": "6 O (2 at 1.93, 2 at 1.95 and 2 at 2.24 Å) [MnO₆ octahedron, uneven bonds, angles 87 to 93°]", "Pa": "6 O (2 at 2.12, 2 at 2.23 and 2 at 2.26 Å) [PaO₆ octahedron, angles 85 to 95°]", "O1": "1 Mn at 1.93 Å, 1 Pb at 2.22 Å and 1 Pa at 2.23 Å", "O2": "1 Mn at 1.95 Å, 1 Pb at 2.16 Å and 1 Pa at 2.26 Å", "O3": "1 Pa at 2.12 Å, 1 Pb at 2.13 Å and 1 Mn at 2.24 Å"}, "shortest_distances_of_other_pairs_Å": {"Pb–Mn": 3.04, "Mn–Pa": 3.81, "Pb–Pa": 3.85}, "lowest_mixture_of_other_formulas": [{"formula": "PbMn2O6", "space_group": "P-31m", "share_of_atoms": 0.5, "formation_energy_eV_per_atom": -1.692, "structure_is_from": "Alexandria"}, {"formula": "PbPa2O6", "space_group": "P-3m1", "share_of_atoms": 0.5, "formation_energy_eV_per_atom": -3.316, "structure_is_by_analogy": true}], "energy_above_that_mixture_meV_per_atom": 180}, "structure": {"cell": {"a": 5.454, "b": 8.986, "c": 4.833, "beta": 91.78}, "sites": [["Pb", "2a", 0, 0, 0], ["Mn", "2a", 0, 0.6612, 0], ["Pa", "2b", 0, 0.3335, 0.5], ["O", "4c", 0.1517, 0.5079, 0.2251], ["O", "4c", 0.1566, 0.8151, 0.228], ["O", "4c", 0.1654, 0.1676, 0.2552]], "relaxed_in": "r²SCAN", "before_relaxation": {"source": "a calculated one from the Alexandria database", "space_group": "P312", "cell": {"a": 5.388, "c": 4.865}, "sites": [["Pb", "1a", 0, 0, 0], ["Mn", "1c", "1/3", "2/3", 0], ["Pa", "1f", "2/3", "1/3", 0.5], ["O", "6l", 0.0094, 0.3508, 0.2386]]}}, "notes_on_the_results": {"notes": ["The crystal's relaxation began in space group P312 with 9 atoms in the primitive cell, and didn't keep that symmetry.", "The formation energy is relative to fcc Pb, antiferromagnetic δ-Mn (lower in r²SCAN than its usual form), tetragonal Pa and O₂ molecules.", "Against the structure on which the magnetic orders were first compared, the lowest one's relaxation strains the crystal by up to 3.5% and shifts atoms by up to 0.14 Å.", "Without a U, the gap in r²SCAN of a compound with moments on an open d shell can be several times too narrow."]}, "run_times": {"relaxation_and_ground_state": ["The learned potential PET-OMat, first guess at the structure, which DFT may not use (9 atoms): 13 s on 4 vCPUs (Intel Xeon).", "r²SCAN single point, 8 runs (9 atoms, spin-polarised): from 13 s (150 k-points, light settings) to 40 s (384 k-points, light settings) on 4 vCPUs (Intel Xeon), summing to 3.1 min.", "r²SCAN single point, 11 runs (spin-polarised): from 13 s (18 atoms, 192 k-points, light settings) to 3.0 min (36 atoms, 96 k-points, light settings) on 16 vCPUs, summing to 11 min.", "r²SCAN relaxation, 6 runs (spin-polarised): from 11 s (9 atoms, 392 k-points, 5 steps) to 7.8 min (36 atoms, 98 k-points, 9 steps) on 16 vCPUs, summing to 14 min.", "r²SCAN single point with band energies, 3 runs (18 atoms, 180 k-points, spin-polarised): from 47 s (bands at 15 k-points) to 70 s (bands at 79 k-points) on 16 vCPUs (Intel Xeon), summing to 3.1 min.", "r²SCAN single point with band energies (18 atoms, 30 k-points, bands at 12 k-points, spin-polarised): 50 s on 4 vCPUs (Intel Xeon).", "r²SCAN+SOC single point with band energies (18 atoms, 30 k-points, bands at 12 k-points): 37 s on 16 vCPUs (Intel Xeon).", "Together these used 8.0 vCPU-hours."]}}